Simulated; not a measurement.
{"formula": "LiTaO2", "space_group": "P6_3/mmc", "property": "refractive index and optical absorption", "method": {"name": "r²SCAN by independent particles, moved to HSE06's gap, without excitons, local fields, phonons or spin–orbit coupling", "program": "dft", "known_error": "In our tests on 54 crystals with direct gaps over 1.2 eV, it missed the refractive index measured below the gap by 3% on average, while Abbe numbers were about a quarter too high, and absorption near the edge was often only half the measured."}, "notes": ["The onsets share the error of HSE06's gap. In our tests on 25 oxides of early transition metals to which it gave 2 to 4 eV, HSE06 missed the measured gap, mostly an edge of absorption, by 0.4 eV on average, and was usually too wide.", "The remaining notes are on the crystal's structure and ground state.", "The gap in r²SCAN is typically 20 to 30% too narrow, by our tests.", "With spin–orbit coupling a gap in r²SCAN is usually too narrow, so it needn't be nearer the real one than the gap without."], "caution": "Some of these results are doubtful; see the notes after them.", "values": {"refractive_index_at_long_wavelengths": 2.64, "electronic_permittivity": 6.96, "refractive_index_at_589_nm": 2.86, "refractive_index_at_589_nm_by_polarisation": {"across c": 3.17, "along c": 2.1}, "birefringence_at_long_wavelengths": 0.821, "birefringence_at_589_nm": 1.071, "abbe_number": null, "onset_of_direct_absorption_at_1_per_μm_eV": 2.71, "onset_above_band_gap_eV": 0.0, "onset_of_direct_absorption_at_10_per_μm_eV": 2.98, "direct_absorption_at_589_nm_per_μm": 0, "efficiency_of_an_ideal_solar_cell_0.5_μm_thick_by_direct_absorption_percent": 8.6}, "structure": {"cell": {"a": 2.891, "c": 10.481}, "sites": [["Li", "2a", 0, 0, 0], ["Ta", "2c", "1/3", "2/3", 0.25], ["O", "4f", "1/3", "2/3", 0.6227]], "relaxed_in": "r²SCAN", "starting_structure": "a calculated one from the Alexandria database"}, "ground_state": {"method": "r²SCAN", "program": "dft", "energy_above_hull_meV_per_atom": 0, "magnetic_order": "none"}, "notes_on_the_results": {"notes": ["Every transition is moved up by 0.57 eV, which makes the least direct gap 2.71 eV, as in HSE06. That is also its band gap.", "The transition across r²SCAN's least direct gap, at Γ, is allowed: its Kane energy 2|p|²/m is 3.6 eV, as a mean over polarisations (5.3 across c and 0.00 along c). That is summed over the 2 transitions within about 0.03 eV of the lowest.", "Some polarisation reaches 1 per μm at 2.71 eV, and at 3.22 eV all of them do, a spread of 0.51 eV. By axis, it is first reached at 2.71 eV across c and 3.22 eV along c.", "Up to 10 eV, the mean ε₂, smoothed, has peaks of 5.0 at 3.4 eV, 13 at 4.8 eV, 4.0 at 6.1 eV and 3.8 at 7.1 eV.", "The mean index rises by 0.2558 from 656 to 486 nm, for an Abbe number of 7.3, which doesn't count, since the crystal absorbs at or near those wavelengths.", "Sunlight (AM1.5G) offers 3.9 mA/cm² above the band gap of 2.71 eV, of which a film 500 nm thick on a mirror, with no reflection at its front, absorbs 3.9. With only the radiative loss of a perfect absorber with that gap, a film's efficiency would be 8.6%.", "Spin–orbit coupling, which is left out, narrows the least direct gap by 0.24 eV, and may move the onsets by as much."]}, "run_times": {"this_property": ["HSE06 single point with band energies (8 atoms, 192 k-points, bands at 3 k-points): 31 s on 16 vCPUs (AMD EPYC).", "r²SCAN single point with independent-particle optics, 2 runs (8 atoms, 300 k-points): 3 s (1 k-point for the optics, 22 empty bands) and 56 s (30 empty bands) on 4 vCPUs (AMD EPYC).", "Together these used 12 vCPU-minutes."]}}